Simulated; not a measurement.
{"formula": "CuCdGaS3", "space_group": "Cm", "property": "point defect", "of": {"defect": "Tm on Cd's site"}, "method": {"name": "HSE06 supercell at one k-point, with the atoms held where r²SCAN left them after a search in PBEsol, and corrected for its size, with the 4f electrons of Tm held in the core, as many as Tm³⁺ has", "program": "VASP 6.6.1, with our DFT code for the band gap and the permittivities, and pydefect 0.10.1 for the correction", "known_error": "This sort of defect wasn't checked systematically, but donors' levels deeper than 0.1 eV were 0.3 eV from measured ones on average, and anion vacancies' 0.5 eV; any level at which the 4f shell of Tm gains or loses an electron is missing, and so is any charge that needs one."}, "notes": ["Charges from +1 to −1 were calculated, in a supercell of 48 atoms whose images lie 9.5 Å apart. There, at one mean-value k-point, away from Γ, VASP relaxed eleven defect structures with PBEsol, and then, with r²SCAN, the best at each charge that the defect held. A relaxation stops, often at its first step in the second functional, once it is predicted to gain under 4 meV more in the first or 8 meV in the second, and that gain is counted. One that runs out of steps may have up to 50 meV left. The size correction (after Kumagai and Oba) uses a static permittivity of 9.8 to 11.1 by axis.", "Only the nearest neighbours are listed, so longer bonds may be left out.", "A shallow level's depth isn't the hybrid's own, since the model takes its mass and permittivity from the study in r²SCAN.", "The remaining notes are on the crystal's structure and ground state.", "r²SCAN puts Cu's and Ag's filled d levels too high, so such a compound's gap is typically 0.6 to 1.1 eV too narrow, and can close."], "caution": "Some of these results are doubtful; see the notes after them.", "values": {"host_band_gap_eV": 1.42, "stable_charges": [1, 0], "transition_levels": [{"charges": "+1/0", "above_valence_band_eV": 1.39, "below_conduction_band_eV": 0.02, "kind": "shallow donor"}]}, "structure": {"cell": {"a": 12.859, "b": 3.847, "c": 5.548, "beta": 115.39}, "sites": [["Cu", "2a", 0, 0, 0], ["Cd", "2a", 0.3315, 0, 0.3166], ["Ga", "2a", 0.6579, 0, 0.6318], ["S", "2a", 0.1497, 0, 0.87], ["S", "2a", 0.5075, 0, 0.2279], ["S", "2a", 0.8307, 0, 0.6121]], "relaxed_in": "r²SCAN", "starting_structure": "a calculated one, made by putting other elements into a structure from the Materials Project or the Crystallography Open Database and relaxing it with the learned potential PET-OMat"}, "ground_state": {"method": "r²SCAN", "program": "our DFT code", "energy_above_hull_meV_per_atom": 28, "magnetic_order": "none"}, "notes_on_the_results": {"notes": ["VASP then ran HSE06 on two of the defect's structures and on the perfect cell, with the atoms held. Those are the states that were stable in r²SCAN or might become so, and the hybrid hasn't tested any other charge. The valence-band top is the perfect cell's highest level, moved by r²SCAN's step from its k-point to the true top, and the gap of 1.4 eV is HSE06's by our DFT code.", "As the Fermi level rises through the gap, the defect's charge goes from +1 to 0. (+1/0) is shallow: no deeper state of its electron was found, and a hydrogen-like model with a calculated band mass of 0.16 free-electron masses binds it by roughly 0.021 eV. No negative state was found to be stable in the gap.", "Counting from the valence-band top, the study from r²SCAN's energies, in the same gap, has (+1/0) shallow, about 0.021 eV from the conduction-band bottom by a hydrogen-like model.", "At a charge of +1, it has 4 S at 2.57 to 2.63 Å, where Cd had 4 S at 2.51 to 2.58 Å.", "At a charge of −1 at least one starting structure didn't settle, or rearranged the whole cell, and is left out. The 4f electrons of Tm are held in the core, so any band edge, level or trapping that they would bring is left out."]}, "run_times": {"this_property": ["Our DFT code, r²SCAN single point (6 atoms, 64 k-points): 9 s on 4 vCPUs (AMD EPYC).", "Our DFT code, HSE06 single point with band energies (6 atoms, 135 k-points, bands at 1 k-point): 70 s on 16 vCPUs (AMD EPYC).", "Our DFT code, r²SCAN single point with band energies (6 atoms, 144 k-points, bands at 4 k-points): 10 s on 4 vCPUs (AMD EPYC).", "Our DFT code, r²SCAN DFPT Γ-point phonons, permittivity and Born charges with their ground state (6 atoms, 320 k-points, further k-points of its own for the field's response): 63 s on 16 vCPUs (AMD EPYC).", "pydefect, finite-size charge corrections, 16 runs: 2 to 3 s each on 4 vCPUs, summing to 40 s.", "Its runs, timed or not, include those on the perfect crystal, and the semilocal search for the defect's structures."]}}